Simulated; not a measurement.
{"molecule": "ReO(NMe2)", "what": "How (dimethylamido)oxorhenium ionises, takes up an electron and breaks into ions, in the gas", "formula": "C2H6NORe", "ligands": {"NMe2": "dimethylamido"}, "about": "Each species is calculated as one molecule in vacuum, in its lowest form found. Molecules are chosen to fill series, and some have never been made.", "series": ["The ions of MO(NMe2), in the gas", "The ions of Re(O)X, in the gas", "The ions of ReOₙ(NMe2), in the gas", "Ions by the loss of O from MO(NMe2), in the gas", "Ions by the loss of O from Re(O)X, in the gas", "Ions by the loss of O from ReOₙ(NMe2), in the gas", "Ions by the loss of NMe2 from MO(NMe2), in the gas", "Ions by the loss of X from Re(O)X, in the gas", "Ions by the loss of NMe2 from ReOₙ(NMe2), in the gas"], "method": {"program": "PySCF 2.15.1, with density fitting. Our own code converges most of its orbitals, by direct minimisation, moves the atoms, and does some of its sums in a faster order.", "structures": "Relaxed in ωB97X-D3(BJ) and def2-TZVP (def2-SVP on C and H past 12 atoms), with core potentials beyond Kr, and with diffuse s and p functions for an anion. Differences of its forces gave the harmonic vibrations. Hirshfeld's charges and spins rest on spherical, spin-restricted Hartree–Fock atoms in their ground configurations, with fractional fillings.", "search": "A neutral's shapes, conformers and spins were searched with the learned potential OrbMol-v2, and then with DFT. Each ion was relaxed in its likely spins, first in def2-SVP, from the neutral's structure, from forms that the potential proposed and, with up to 8 atoms, from stretched and bent ones. NMe2⁺ also started with a hydrogen moved on to the radical's N, O or S. An ion is given in the lowest form that any start reached, even if its bonds changed. Other isomers weren't searched for, and may lie lower.", "energies": "Differences of single points on those structures, with all electrons and scalar relativity (X2C), in x2c-TZVPPall with diffuse s, p and d functions (on H, x2c-TZVPall with a diffuse s). Each electronic state is the lowest found in ωB97X-D3(BJ), and the other methods start from it. Open shells are unrestricted, and so is a singlet where that was found to lower it. The main method is ωB97M-V, whose VV10 term is added after convergence, and B2GP-PLYP is a double hybrid. Each species has the spin that is lowest in ωB97M-V, unless all three other functionals put another lower. PBE0, and r²SCAN more so, tend to spread a hole or an extra electron too widely, which makes such ions too stable. An anion counts only if it holds its electron, in ωB97M-V and at its own structure, since the energy of one that doesn't depends on the basis.", "CCSD(T)": "On BHandHLYP's determinant of the same state, in x2c-QZVPPall with diffuse s to f functions (on H, x2c-TZVPPall with diffuse s and p). The empty orbitals are cut to the natural ones with fillings over about 10⁻⁴, and MP2 adds the rest. The valence is correlated, with the outer core of groups 1 to 12 and the filled d shell of groups 13 and 14. It isn't extrapolated to a complete basis.", "shared_terms": "Every method's value includes the same spin–orbit shift, from two-component X2C with Boettger's screening, in a split-valence basis, with 30% exact and 70% non-collinear Slater exchange, whose spin part is scaled where a transition metal's spin would otherwise change. In tests that scaling itself lowered a state by up to 0.14 eV (2% of an ionisation energy), and which states had it isn't recorded. The shift can also miss much of a degenerate level's lowering, which matters most in small radicals of heavy metals. Adiabatic values and thresholds are for 0 K, with the same unscaled zero-point energies. Vertical ones have none. An affinity is positive where the anion lies below the neutral.", "neutrals_whose_search_was_refined_in_PBE0-D3(BJ)_in_dft": ["NMe2"]}, "checks_against_measurements": ["On 24 measured vertical ionisation energies of transition metals' compounds (d⁰ and d¹⁰ halides and oxides, metallocenes and two carbonyls), ωB97M-V is off by a mean of 0.22 eV (2.3%), which passes the limit of 5% that was set beforehand, as do its trends. It had no case like this one, so this counts as unchecked.", "On 23 measured adiabatic ionisation energies of transition metals' compounds (small oxides, carbonyls, Cp compounds and three monofluorides), ωB97M-V is off by a mean of 0.22 eV (2.9%), which passes the limit of 5% that was set beforehand, as do its trends. It had no case like this one, so this counts as unchecked.", "On 36 measured adiabatic electron affinities of transition metals' compounds (mostly oxides and carbonyls, with only two halides), ωB97M-V is off by a mean of 0.20 eV (9.8%), which passes the limit of 12% that was set beforehand, as do its trends. It had no case like this one, so this counts as unchecked.", "On 14 measured vertical detachment energies (two thirds of them of metal halides' closed-shell anions), ωB97M-V is off by a mean of 0.13 eV (2.7%), but that is too few to judge. It gave no value for 1 more. Its mean signed error is -2.0%, and its largest is 0.22 eV. Its differences between related molecules are 17% off, and 5 of the 5 that are clearly not zero have the right sign. The other methods' mean errors are PBE0-D3(BJ) 11.1% on 14, r²SCAN-D4 15.0% on 14, B2GP-PLYP-D3(BJ) 5.4% on 14, CCSD(T) 1.2% on 14.", "On 16 measured thresholds of dissociative ionisation (of halomethanes, three hydrides and three carbonyls), ωB97M-V is off by a mean of 0.25 eV (2.1%), which passes the limit of 3% that was set beforehand, as do its trends. It had no case like this one, so this counts as unchecked.", "Vertical affinities and the other thresholds have no check of their own."], "check_of_the_search": "120 of these molecules, of up to 25 atoms, were drawn at random and calculated again from other starts, with twice the search. Of 63 main-group ones, 59 kept their ionisation energies and adiabatic affinity within 0.05 eV (about 0.5% of an ionisation energy), and in 1 a value changed by over 0.2 eV or only one search found the ion. Of 57 with a transition metal, 54 kept their ionisation energies and adiabatic affinity within 0.05 eV (about 0.5% of an ionisation energy), and in none a value changed by over 0.2 eV or only one search found the ion.", "check_in_a_second_code": "Psi4 1.11 repeated ωB97M-V's single points for 56 small molecules drawn at random, from its own first guess and with no search for the electronic state. Of 99 adiabatic ionisation energies and affinities, 88 agree within 0.02 eV (about 0.2% of an ionisation energy, or 1% of an affinity), and 9 differ by over 0.1 eV. In 8 of those Psi4's total energies are the higher, as they would be if it stopped in a higher state. The median difference is 0.3 meV. ", "doubts": ["Some of these results are doubtful; see the notes after them."], "ionisation": {"vertical_ionisation_energy": {"eV": {"ωB97M-V": 7.54, "PBE0-D3(BJ)": 7.26, "r²SCAN-D4": 7.18, "B2GP-PLYP-D3(BJ)": 7.37, "CCSD(T)": 7.35}, "agreement": "They agree on its sign, and span 0.36 eV (5% of ωB97M-V's).", "of_which_eV": {"spin–orbit": 0.09}}, "adiabatic_ionisation_energy": {"eV": {"ωB97M-V": 7.47, "PBE0-D3(BJ)": 7.21, "r²SCAN-D4": 7.14, "B2GP-PLYP-D3(BJ)": 7.28, "CCSD(T)": 7.33}, "agreement": "They agree on its sign, and span 0.33 eV (4% of ωB97M-V's).", "of_which_eV": {"zero-point": 0.01, "spin–orbit": 0.08}}, "the_ion's_relaxation_from_the_neutral's_structure_in_ωB97M-V_eV": -0.06, "the_orbital_that_is_emptied_in_ωB97M-V": {"percent_on": {"Re 6s": 49, "Re 5d": 44, "O 2p": 5}, "rms_radius_Å": 1.6, "without_that_electron_it_is_a": "quartet"}}, "attachment": {"vertical_electron_affinity": {"eV": {"ωB97M-V": 0.98, "PBE0-D3(BJ)": 0.95, "r²SCAN-D4": 0.93, "B2GP-PLYP-D3(BJ)": 0.99, "CCSD(T)": 1.04}, "agreement": "They agree on its sign, and span 0.11 eV (11% of ωB97M-V's).", "of_which_eV": {"spin–orbit": 0.1}}, "adiabatic_electron_affinity": {"eV": {"ωB97M-V": 1.24, "PBE0-D3(BJ)": 1.17, "r²SCAN-D4": 1.14, "B2GP-PLYP-D3(BJ)": 1.24, "CCSD(T)": 1.33}, "agreement": "They agree on its sign, and span 0.19 eV (15% of ωB97M-V's).", "of_which_eV": {"zero-point": 0.04, "spin–orbit": 0.11}}, "anion's_vertical_detachment_energy": {"eV": {"ωB97M-V": 1.43, "PBE0-D3(BJ)": 1.42, "r²SCAN-D4": 1.4, "B2GP-PLYP-D3(BJ)": 1.56, "CCSD(T)": 1.51}, "agreement": "They agree on its sign, and span 0.16 eV (11% of ωB97M-V's).", "of_which_eV": {"spin–orbit": 0.14}}, "the_ion's_relaxation_from_the_neutral's_structure_in_ωB97M-V_eV": -0.21, "the_extra_electron's_orbital_in_the_relaxed_anion_in_ωB97M-V": {"percent_on": {"Re 5d": 95}, "rms_radius_Å": 1.3, "without_that_electron_it_is_a": "triplet"}}, "breaking": {"a_threshold_is": "The least energy that an electron has to bring, for two parts at rest in their lowest forms. An ion can appear later than that, since no barrier or rate of breaking is calculated, and attachment happens only at the molecule's resonances, which aren't calculated either. A negative threshold means that the step gives out energy. To break a bond into neutrals or an ion pair, an electron usually has to excite the molecule first, which can take several eV more than the energy given. Only the breaks that are listed were calculated, and another, such as one within a ligand or the loss of H2 or HX, may need less.", "breaks": [{"parts": [{"species": "Re(NMe2)", "name": "(dimethylamido)rhenium", "spins": {"Re(NMe2)": "quintet", "Re(NMe2)⁺": "sextet", "Re(NMe2)⁻": "sextet"}, "in_ωB97M-V_eV": {"adiabatic ionisation energy": 6.95, "adiabatic electron affinity": 0.64}}, {"species": "O", "name": "oxygen atom", "spins": {"O": "triplet", "O⁺": "quartet", "O⁻": "doublet"}, "in_ωB97M-V_eV": {"adiabatic ionisation energy": 13.79, "adiabatic electron affinity": 1.47}}], "thresholds": [{"bond dissociation energy at 0 K": "ReO(NMe2) → Re(NMe2) + O", "eV": {"ωB97M-V": 6.74, "PBE0-D3(BJ)": 6.88, "r²SCAN-D4": 7.41, "B2GP-PLYP-D3(BJ)": 7.13, "CCSD(T)": 6.93}, "agreement": "They agree on its sign, and span 0.67 eV (10% of ωB97M-V's).", "of_which_eV": {"zero-point": -0.11, "spin–orbit": 0.11}}, {"dissociative ionisation": "e⁻ + ReO(NMe2) → Re(NMe2)⁺ + O + 2 e⁻", "eV": {"ωB97M-V": 13.7, "PBE0-D3(BJ)": 13.42, "r²SCAN-D4": 13.83, "B2GP-PLYP-D3(BJ)": 13.89, "CCSD(T)": 13.74}, "agreement": "They agree on its sign, and span 0.47 eV (3% of ωB97M-V's).", "of_which_eV": {"zero-point": -0.1, "spin–orbit": 0.15}, "dissociation_energy_of_ReO(NMe2)⁺_into_these_in_ωB97M-V_eV": 6.22}, {"dissociative ionisation": "e⁻ + ReO(NMe2) → Re(NMe2) + O⁺ + 2 e⁻", "eV": {"ωB97M-V": 20.53, "PBE0-D3(BJ)": 20.71, "r²SCAN-D4": 21.09, "B2GP-PLYP-D3(BJ)": 20.78, "CCSD(T)": 20.43}, "agreement": "They agree on its sign, and span 0.66 eV (3% of ωB97M-V's).", "of_which_eV": {"zero-point": -0.11, "spin–orbit": 0.11}, "dissociation_energy_of_ReO(NMe2)⁺_into_these_in_ωB97M-V_eV": 13.06}, {"dissociative attachment": "e⁻ + ReO(NMe2) → Re(NMe2)⁻ + O", "eV": {"ωB97M-V": 6.1, "PBE0-D3(BJ)": 6.24, "r²SCAN-D4": 6.73, "B2GP-PLYP-D3(BJ)": 6.56, "CCSD(T)": 6.14}, "agreement": "They agree on its sign, and span 0.63 eV (10% of ωB97M-V's).", "of_which_eV": {"zero-point": -0.15, "spin–orbit": 0.19}, "dissociation_energy_of_ReO(NMe2)⁻_into_these_in_ωB97M-V_eV": 7.34}, {"dissociative attachment": "e⁻ + ReO(NMe2) → Re(NMe2) + O⁻", "eV": {"ωB97M-V": 5.27, "PBE0-D3(BJ)": 5.52, "r²SCAN-D4": 5.92, "B2GP-PLYP-D3(BJ)": 5.75, "CCSD(T)": 5.53}, "agreement": "They agree on its sign, and span 0.65 eV (12% of ωB97M-V's).", "of_which_eV": {"zero-point": -0.11, "spin–orbit": 0.11}, "dissociation_energy_of_ReO(NMe2)⁻_into_these_in_ωB97M-V_eV": 6.51}, {"ion pair": "e⁻ + ReO(NMe2) → Re(NMe2)⁺ + O⁻ + e⁻", "eV": {"ωB97M-V": 12.23, "PBE0-D3(BJ)": 12.05, "r²SCAN-D4": 12.34, "B2GP-PLYP-D3(BJ)": 12.51, "CCSD(T)": 12.34}, "agreement": "They agree on its sign, and span 0.46 eV (4% of ωB97M-V's).", "of_which_eV": {"zero-point": -0.1, "spin–orbit": 0.15}}]}, {"parts": [{"species": "ReO", "name": "rhenium monoxide", "spins": {"ReO": "quartet", "ReO⁺": "quintet", "ReO⁻": "quintet"}, "in_ωB97M-V_eV": {"adiabatic ionisation energy": 8.53, "adiabatic electron affinity": 1.71}}, {"species": "NMe2", "name": "dimethylaminyl radical", "spins": {"NMe2": "doublet", "NMe2⁺": "singlet", "NMe2⁻": "singlet"}, "in_ωB97M-V_eV": {"adiabatic ionisation energy, to NMe2⁺ (rearranged)": 5.76, "adiabatic electron affinity": 0.47}, "notes": ["NMe2⁺ has 1 stretched or broken C–H bond (1.97 Å) and 1 new N–H contact at a bonding distance (1.02 Å).", "In the search's def2-SVP, the lowest form with the neutral's bonds is a triplet 3.2 eV higher, which may not be a minimum."]}], "thresholds": [{"bond dissociation energy at 0 K": "ReO(NMe2) → ReO + NMe2", "eV": {"ωB97M-V": 3.87, "PBE0-D3(BJ)": 3.95, "r²SCAN-D4": 4.02, "B2GP-PLYP-D3(BJ)": 4.11, "CCSD(T)": 3.9}, "agreement": "They agree on its sign, and span 0.24 eV (6% of ωB97M-V's).", "of_which_eV": {"zero-point": -0.14}}, {"dissociative ionisation": "e⁻ + ReO(NMe2) → ReO⁺ + NMe2 + 2 e⁻", "eV": {"ωB97M-V": 12.5, "PBE0-D3(BJ)": 12.28, "r²SCAN-D4": 12.34, "B2GP-PLYP-D3(BJ)": 12.87, "CCSD(T)": 12.38}, "agreement": "They agree on its sign, and span 0.59 eV (5% of ωB97M-V's).", "of_which_eV": {"zero-point": -0.14, "spin–orbit": 0.1}, "dissociation_energy_of_ReO(NMe2)⁺_into_these_in_ωB97M-V_eV": 5.02}, {"dissociative ionisation": "e⁻ + ReO(NMe2) → ReO + NMe2⁺ (rearranged) + 2 e⁻", "eV": {"ωB97M-V": 9.63, "PBE0-D3(BJ)": 9.84, "r²SCAN-D4": 10.01, "B2GP-PLYP-D3(BJ)": 9.84, "CCSD(T)": 9.63}, "agreement": "They agree on its sign, and span 0.38 eV (4% of ωB97M-V's).", "of_which_eV": {"zero-point": 0.01}, "dissociation_energy_of_ReO(NMe2)⁺_into_these_in_ωB97M-V_eV": 2.23}, {"dissociative attachment": "e⁻ + ReO(NMe2) → ReO⁻ + NMe2", "eV": {"ωB97M-V": 2.27, "PBE0-D3(BJ)": 2.38, "r²SCAN-D4": 2.5, "B2GP-PLYP-D3(BJ)": 2.63, "CCSD(T)": 2.36}, "agreement": "They agree on its sign, and span 0.36 eV (16% of ωB97M-V's).", "of_which_eV": {"zero-point": -0.15, "spin–orbit": 0.11}, "dissociation_energy_of_ReO(NMe2)⁻_into_these_in_ωB97M-V_eV": 3.51}, {"dissociative attachment": "e⁻ + ReO(NMe2) → ReO + NMe2⁻", "eV": {"ωB97M-V": 3.4, "PBE0-D3(BJ)": 3.55, "r²SCAN-D4": 3.62, "B2GP-PLYP-D3(BJ)": 3.65, "CCSD(T)": 3.38}, "agreement": "They agree on its sign, and span 0.27 eV (8% of ωB97M-V's).", "of_which_eV": {"zero-point": -0.21}, "dissociation_energy_of_ReO(NMe2)⁻_into_these_in_ωB97M-V_eV": 4.54}, {"ion pair": "e⁻ + ReO(NMe2) → ReO⁻ + NMe2⁺ (rearranged) + e⁻", "eV": {"ωB97M-V": 8.02, "PBE0-D3(BJ)": 8.27, "r²SCAN-D4": 8.49, "B2GP-PLYP-D3(BJ)": 8.36, "CCSD(T)": 8.09}, "agreement": "They agree on its sign, and span 0.47 eV (6% of ωB97M-V's).", "of_which_eV": {"zero-point": 0.0, "spin–orbit": 0.11}}]}], "notes": ["In ωB97M-V the lowest dissociative ionisation here is e⁻ + ReO(NMe2) → ReO + NMe2⁺ (rearranged) + 2 e⁻, at 9.63 eV. It's the lowest in the other methods too.", "Of the thresholds given, the lowest whose ion keeps its own bonds is e⁻ + ReO(NMe2) → ReO⁺ + NMe2 + 2 e⁻, at 12.50 eV.", "In ωB97M-V the lowest dissociative attachment here is e⁻ + ReO(NMe2) → ReO⁻ + NMe2, at 2.27 eV. It's the lowest in the other methods too."]}, "structures": [{"species": "ReO(NMe2)", "spin": "triplet", "⟨S²⟩_in_ωB97M-V": 2.01, "spins_relaxed": ["singlet", "triplet", "quintet"], "electronic_energies_of_other_low_spins_over_this_one_eV": {"singlet": {"ωB97M-V": 0.31, "PBE0-D3(BJ)": 0.28, "r²SCAN-D4": 0.13, "B2GP-PLYP-D3(BJ)": 0.26, "note": "This is a mixture of spins (⟨S²⟩ is 0.94 in ωB97M-V), so the pure singlet's gap may differ much. It's probably about twice as large."}}, "starts_relaxed": {"by the learned potential": 54, "by DFT": 3}, "in_ωB97X-D3(BJ)": {"parts": [{"part": "Re", "count": 1, "Hirshfeld_charge_e": 0.28, "Hirshfeld_spin": 1.88}, {"part": "O", "count": 1, "distances_Å": {"Re–O": 1.678}, "Hirshfeld_charge_e": -0.32, "Hirshfeld_spin": 0.04}, {"part": "NMe2", "count": 1, "distances_Å": {"Re–N": 1.88}, "Hirshfeld_charge_e": 0.04, "Hirshfeld_spin": 0.08}], "angles_degrees": {"N–Re–O": [133]}, "zero_point_energy_eV": 2.322, "atoms_Å": "Re 0.000 0.000 0.000; O -1.609 -0.355 0.321; C 2.418 0.314 -1.288; N 1.061 -0.160 -1.543; C 0.811 -0.633 -2.886; H 3.146 -0.489 -1.442; H 2.662 1.164 -1.932; H 2.520 0.652 -0.246; H -0.223 -0.966 -2.970; H 0.986 0.169 -3.612; H 1.474 -1.472 -3.126"}}, {"species": "ReO(NMe2)⁺", "spin": "quartet", "⟨S²⟩_in_ωB97M-V": 3.76, "spins_relaxed": ["doublet", "quartet"], "electronic_energies_of_other_low_spins_over_this_one_eV": {"doublet": {"ωB97M-V": 0.33, "PBE0-D3(BJ)": 0.43, "r²SCAN-D4": 0.33, "B2GP-PLYP-D3(BJ)": 0.36, "note": "This is a mixture of spins (⟨S²⟩ is 1.41 in ωB97M-V), so the pure doublet's gap may differ much."}}, "starts_relaxed": {"by the learned potential": 32, "by DFT": 4}, "in_ωB97X-D3(BJ)": {"parts": [{"part": "Re", "count": 1, "Hirshfeld_charge_e": 0.84, "Hirshfeld_spin": 2.71}, {"part": "O", "count": 1, "distances_Å": {"Re–O": 1.663}, "Hirshfeld_charge_e": -0.2, "Hirshfeld_spin": 0.16}, {"part": "NMe2", "count": 1, "distances_Å": {"Re–N": 1.844}, "Hirshfeld_charge_e": 0.36, "Hirshfeld_spin": 0.13}], "angles_degrees": {"N–Re–O": [130]}, "zero_point_energy_eV": 2.331, "atoms_Å": "Re 0.000 0.000 0.000; O -1.591 -0.352 0.335; C 2.319 0.269 -1.288; N 0.955 -0.209 -1.564; C 0.669 -0.703 -2.904; H 3.039 -0.541 -1.419; H 2.563 1.117 -1.930; H 2.401 0.616 -0.238; H -0.370 -1.022 -2.962; H 0.851 0.095 -3.629; H 1.327 -1.547 -3.125"}}, {"species": "ReO(NMe2)⁻", "spin": "doublet", "⟨S²⟩_in_ωB97M-V": 0.76, "spins_relaxed": ["doublet", "quartet", "sextet"], "electronic_energies_of_other_low_spins_over_this_one_eV": {"quartet": {"ωB97M-V": 0.16, "PBE0-D3(BJ)": 0.23, "r²SCAN-D4": 0.36, "B2GP-PLYP-D3(BJ)": 0.35}}, "starts_relaxed": {"by the learned potential": 48, "by DFT": 7}, "in_ωB97X-D3(BJ)": {"parts": [{"part": "Re", "count": 1, "Hirshfeld_charge_e": -0.23, "Hirshfeld_spin": 1.01}, {"part": "O", "count": 1, "distances_Å": {"Re–O": 1.705}, "Hirshfeld_charge_e": -0.45, "Hirshfeld_spin": -0.02}, {"part": "NMe2", "count": 1, "distances_Å": {"Re–N": 1.959}, "Hirshfeld_charge_e": -0.33, "Hirshfeld_spin": 0.01}], "angles_degrees": {"N–Re–O": [148]}, "zero_point_energy_eV": 2.281, "atoms_Å": "Re 0.000 0.000 0.000; O -0.011 0.844 -1.481; C -0.566 -3.027 0.522; N -0.233 -1.700 0.945; C -0.019 -1.581 2.373; H -0.711 -3.035 -0.560; H 0.232 -3.748 0.771; H -1.492 -3.389 1.000; H 0.223 -0.539 2.627; H 0.820 -2.208 2.715; H -0.917 -1.861 2.948"}}], "notes_on_the_results": {"doubts": ["CCSD(T) is unsure, since its triples move it by 0.83 eV for e⁻ + ReO(NMe2) → Re(NMe2)⁺ + O + 2 e⁻ (and over 0.6 eV for 4 more thresholds).", "The quartet of Re(NMe2)⁺ lies too close to its sextet to be sure of its spin.", "The methods disagree on the spin of ReO: the doublet is lower in r²SCAN-D4, by up to 0.04 eV. The relaxed ReO is taken as the quartet in every method.", "The methods disagree on the spin of ReO: the sextet is lower in PBE0-D3(BJ) and r²SCAN-D4, by up to 0.15 eV. The relaxed ReO is taken as the quartet in every method.", "The run of ReO with spin–orbit coupling didn't converge in its own spin, so its values lack that shift.", "The methods disagree on the spin of ReO⁺: the triplet is lower in B2GP-PLYP-D3(BJ), by up to 0.37 eV. The relaxed ReO⁺ is taken as the quintet in every method.", "The methods disagree on the spin of ReO⁺: the singlet is lower in B2GP-PLYP-D3(BJ), by up to 0.14 eV. The relaxed ReO⁺ is taken as the quintet in every method.", "In B2GP-PLYP-D3(BJ), ReO(NMe2) at the anion's structure slid away from the electronic state that it started in."]}, "run_times": ["search over shapes, conformers and spins, with the learned potential OrbMol-v2, 3 runs (2 to 11 atoms): 13 to 50 s each on 4 vCPUs (AMD EPYC).", "ωB97X-D3(BJ) relaxations of a neutral species, with its vibrations, and its single points in four functionals and with spin–orbit coupling, and its ions at that structure, its Hartree–Fock orbitals and its dipole in small fields, in PySCF (11 atoms): 1,773 s on 8 vCPUs (AMD EPYC).", "CCSD(T) in a quadruple-zeta basis, in PySCF, 12 runs (10 to 11 atoms): 364 to 2,184 s each on 16 vCPUs (AMD EPYC).", "search over the ions' shapes, conformers and spins, with the learned potential OrbMol-v2, 3 runs (9 to 11 atoms): 24 to 78 s each on 4 vCPUs (AMD EPYC).", "ωB97X-D3(BJ) relaxations of a cation, with its vibrations, and its single points in four functionals and with spin–orbit coupling, in PySCF (11 atoms): 902 s on 8 vCPUs (AMD EPYC).", "ωB97X-D3(BJ) relaxations of an anion, with its vibrations, and its single points in four functionals and with spin–orbit coupling, in PySCF (11 atoms): 1,715 s on 8 vCPUs (AMD EPYC).", "ωB97X-D3(BJ) relaxations of a neutral species, with its vibrations, and its single points in four functionals and with spin–orbit coupling, and its ions at that structure, its Hartree–Fock orbitals and its dipole in small fields, in PySCF, 4 runs (1 to 10 atoms): 36 to 1,908 s each on 4 vCPUs (AMD EPYC).", "ωB97X-D3(BJ) relaxations of a cation, with its vibrations, and its single points in four functionals and with spin–orbit coupling, in PySCF, 4 runs (1 to 10 atoms): 7 to 621 s each on 4 vCPUs (AMD EPYC, Intel Xeon).", "ωB97X-D3(BJ) relaxations of an anion, with its vibrations, and its single points in four functionals and with spin–orbit coupling, in PySCF, 4 runs (1 to 10 atoms): 10 to 865 s each on 4 vCPUs (AMD EPYC).", "CCSD(T) in a quadruple-zeta basis, in PySCF, 6 runs (1 to 9 atoms): 5 to 250 s each on 4 vCPUs (AMD EPYC, Intel Xeon).", "CCSD(T) in a quadruple-zeta basis, in PySCF, 3 runs (2 atoms): 59 to 170 s each on 8 vCPUs (AMD EPYC)."]}